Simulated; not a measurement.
{"formula": "Fe3Si", "space_group": "Fm-3m", "property": "relaxed structure and ground state", "method": {"name": "PBEsol", "program": "dft", "in_general": "The crystal is relaxed with density functional theory in a plane-wave PAW code, using PBEsol, a GGA functional, with spin. DFT starts from a learned potential's guess (PET-MAD or PET-OMat) where that lies near the starting structure, and from the starting structure too where the guess goes far. A few collinear magnetic orders are tried wherever a moment survives, and the relaxation keeps the starting symmetry unless such an order lowers it. All this is at 0 K, for perfectly ordered crystals, without zero-point energy, spin–orbit coupling, a Hubbard U or long-range dispersion forces."}, "structure": {"cell": {"a": 5.528}, "sites": [["Fe", "4a", 0, 0, 0], ["Fe", "8c", 0.25, 0.25, 0.25], ["Si", "4b", 0.5, 0.5, 0.5]], "relaxed_in": "PBEsol", "starting_structure": "a measured one from the Crystallography Open Database", "before_relaxation": {"space_group": "Fm-3m", "cell": {"a": 5.662}, "sites": [["Fe", "4a", 0, 0, 0], ["Fe", "8c", 0.25, 0.25, 0.25], ["Si", "4b", 0.5, 0.5, 0.5]]}}, "values": {"volume_Å3_per_atom": 10.56, "density_g_per_cm3": 7.69, "formation_energy_eV_per_atom": -0.359, "band_gap_eV": 0.0, "magnetic_order": "ferromagnetic", "net_spin_moment_μB_per_formula_unit": 4.72, "largest_atomic_spin_moment_μB": 2.45}, "measured": ["Measured at an unlisted temperature: a = 5.662 Å (Buschow et al., Journal of Magnetism and Magnetic Materials, 1983; COD 9015475). The relaxed volume is 6.9% smaller."], "notes_on_the_results": {"notes": ["Relaxed Fe₃Si: space group Fm-3m, 4 atoms in the primitive cell, 10.56 Å³ per atom, 7.69 g/cm³", "Neighbours: Fe1 has 8 Fe at 2.39 Å and 6 Si at 2.76 Å. Fe2 has 10 Fe (4 at 2.39 and 6 at 2.76 Å) and 4 Si at 2.39 Å. Si has 14 Fe (8 at 2.39 and 6 at 2.76 Å). The shortest Si–Si distance is 3.91 Å.", "Formation energy: −0.359 eV per atom, from hcp Fe (space group P6_3/mmc, antiferromagnetic in PBEsol, unlike the real metal; PBEsol puts this form 37 meV per atom lower than bcc Fe) and Si (space group Fd-3m).", "Magnetism: ferromagnetic, with a net moment of 4.72 μB per formula unit (μ₀M = 1.301 T). The moments within atomic spheres, whose radii are about 0.4 of each atom's shortest bond and so grow with it, are Fe1 2.45, Fe2 1.18, Si −0.05 μB.", "This is the lowest state found from 14 collinear starts. On the structure relaxed from parallel spins, rougher runs with fewer k-points give the states these energies in meV per Fe, by the share of pairs that are opposed: parallel, 0; 1/4 of Fe1–Fe2 at 2.39 Å, half of Fe2–Fe2 at 2.76 Å and half of Fe1–Fe1 at 3.91 Å, +48; 1/4 of Fe1–Fe2 at 2.39 Å, 1/3 of Fe2–Fe2 at 2.76 Å and half of Fe1–Fe1 at 3.91 Å, +57. With each relaxed and with the full k-points, the best other state lies 47 meV per Fe higher. The list leaves out further states, from +97 up.", "Band gap (PBEsol): none, so it is a metal. The density of states at the Fermi level, averaged over about 0.1 eV, is 0.87 per eV per atom. Its spin polarisation is 7%, in favour of the majority spin."]}, "run_times": {"this_calculation": ["PBEsol single point, 18 runs: from 2 s (4 atoms, 9×9×9 k-mesh, light settings) to 49 s (8 atoms, 512 k-points, spin-polarised, light settings) on 4 vCPUs, summing to 4.4 min.", "PBEsol relaxation, 2 runs (4 atoms, spin-polarised): 7 s (1,024 k-points, 4 steps) and 56 s (17×17×17 k-mesh, 5 steps) on 4 vCPUs.", "PBEsol relaxation (8 atoms, 500 k-points, spin-polarised, 5 steps): 27 s on 16 vCPUs (AMD EPYC).", "PBEsol single point with band energies (4 atoms, 17×17×17 k-mesh, bands at 177 k-points, spin-polarised): 8 s on 4 vCPUs (AMD EPYC).", "Together these used 30 vCPU-minutes."]}}